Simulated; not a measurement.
{"formula": "Eu2OI2", "space_group": "Ibam", "property": "band gap", "method": {"name": "HSE06, without phonons or spin–orbit coupling", "program": "our DFT code", "known_error": "In our tests on three rock-salt chalcogenides of divalent europium, HSE06's gap was 1 to 1.5 eV narrower than the measured one, and we have no test on its other compounds."}, "notes": ["With divalent europium this gap depends on the code: VASP's is usually about 0.3 eV narrower than our DFT code's.", "Spin–orbit coupling, which is left out, may narrow this gap.", "In our tests on 207 iodides, it took 0.2 eV off the gap in the median, and up to 0.5.", "HSE06 with spin–orbit coupling isn't set up here for magnets.", "Coordinates of k are in the reciprocal axes of the conventional cell.", "The remaining notes are on the crystal's structure and ground state.", "r²SCAN can make the volume of a compound of divalent Eu 5% too small."], "caution": "The crystal's structure or ground state is in some doubt; see the notes after the results.", "structure": {"cell": {"a": 7.29, "b": 12.786, "c": 6.369}, "sites": [["Eu", "8j", 0.1755, 0.0909, 0], ["O", "4a", 0, 0, 0.25], ["I", "8j", 0.1512, 0.3502, 0]], "relaxed_in": "r²SCAN+rVV10", "starting_structure": "a calculated one from the Materials Project"}, "values": {"band_gap_eV": 1.6, "gap_type": "direct", "valence_top_at": "zone-boundary point k = (0, 1, 0)", "conduction_bottom_at": "zone-boundary point k = (0, 1, 0)", "least_direct_gap_eV": 1.6, "band_gap_with_spin_orbit_eV": null}, "ground_state": {"method": "r²SCAN+rVV10", "program": "our DFT code", "energy_above_hull_meV_per_atom": 1, "band_gap_eV": 0.0, "band_gap_with_spin_orbit_eV": 0.0, "magnetic_order": "ferromagnetic", "kind_of_order_is_decided_in_this_method": false}, "notes_on_the_results": {"notes": ["Both edges belong to the majority spin.", "The valence bands are as high at the zone-boundary point k = (0.5, 0.5, 0), to within 0.01 eV.", "The structure was relaxed as a metal's, since r²SCAN+rVV10 leaves it no gap.", "The remaining notes are on the crystal's structure and ground state.", "The magnetic order is undecided, since the lowest states are too close to rank with confidence.", "r²SCAN puts europium's filled 4f states too high, which often closes a gap, and then makes its magnetic order unreliable. In that functional the crystal's electrons nearly fill whole bands, so the real one may well be a semiconductor.", "Spin–orbit coupling takes the ground state's density of states at the Fermi level from 0.13 to 1.13 per eV per atom. So large a change may come from a sharp peak, and is then unreliable.", "r²SCAN+rVV10 can choose the wrong magnetic order in a metal."]}, "run_times": {"this_property": ["Our DFT code, HSE06 single point with band energies (10 atoms, 75 k-points, bands at 9 k-points, spin-polarised): 2.0 min on 16 vCPUs (AMD EPYC)."]}}